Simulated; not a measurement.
{"formula": "Ge", "space_group": "P6_3/mmc", "property": "Seebeck coefficient against doping and temperature", "of": {"carriers": "holes"}, "method": {"name": "Boltzmann equation at a constant relaxation time, on HSE06's bands with spin–orbit coupling", "program": "The DFT code and BoltzTraP2 26.3.1", "known_error": "In our tests on 16 doped crystals with gaps under 1 eV in r²SCAN, it missed 66 measured coefficients by 20 μV/K in the median, and nine in ten by under 70. Our tests had bands that were fitted to HSE06's levels at fewer k-points. Our checks add no k-points between the lines that a note describes, so a value can occasionally be off by several times what they show, above all where many bands cross near an edge, as in a supercell."}, "notes": ["Each mass is that of one parabolic band with as many holes and the same conductivity or Seebeck coefficient. Those are of the holes alone, and count the undoped crystal's own among them.", "The values without an axis are for grains of all orientations side by side.", "While one sign of carrier conducts, the coefficient depends on how the relaxation time changes with energy, and not on its length. The second set of values has scattering in proportion to the density of states, which in doped crystals missed measurements by more, nearly always falling short, and sometimes had the wrong sign.", "Doping only moves the Fermi level in the static crystal's bands, which is crude at 10²¹ per cm³. Phonon drag and polarons are left out, and whether the crystal can be so doped or so heated isn't calculated."], "caution": "Some of these results are doubtful; see the notes after them.", "structure": {"cell": {"a": 4.004, "c": 13.144}, "sites": [["Ge", "4e", 0, 0, 0.0932], ["Ge", "4f", "1/3", "2/3", 0.1559]], "relaxed_in": "r²SCAN", "starting_structure": "a calculated one from the Materials Project"}, "values": {"net_doping_per_cm3": [1e+18, 1e+19, 1e+20, 1e+21], "seebeck_coefficient_microvolt_per_K": {"300 K": [354, 190, 66, null], "600 K": [459, 288, 127, null], "900 K": [-46, 325, 178, null]}, "seebeck_coefficient_with_scattering_by_density_of_states_microvolt_per_K": {"300 K": [238, 101, 33, null], "600 K": [349, 199, 69, null], "900 K": [-87, 230, 104, null]}, "seebeck_coefficient_by_axis_microvolt_per_K": {"a": {"300 K": [339, 180, 66, null], "600 K": [448, 282, 126, null], "900 K": [-92, 316, 176, null]}, "c": {"300 K": [null, 215, 65, null], "600 K": [488, 300, 130, null], "900 K": [101, 344, 182, null]}}, "conductivity_over_relaxation_time_1e18_per_ohm_m_s": {"300 K": [0.084, 0.75, 6.7, null], "600 K": [0.073, 0.7, 6.5, null], "900 K": [0.21, 0.68, 6.2, null]}, "conductivity_over_relaxation_time_by_axis_1e18_per_ohm_m_s": {"a": {"300 K": [0.097, 0.81, 6.8, null], "600 K": [0.078, 0.73, 6.6, null], "900 K": [0.24, 0.71, 6.3, null]}, "c": {"300 K": [null, 0.63, 6.5, null], "600 K": [0.064, 0.64, 6.2, null], "900 K": [0.16, 0.64, 6.1, null]}}, "undoped_seebeck_coefficient_microvolt_per_K": {"300 K": -467, "600 K": -309, "900 K": -253}, "undoped_seebeck_coefficient_with_scattering_by_density_of_states_microvolt_per_K": {"300 K": -588, "600 K": -366, "900 K": -217}, "undoped_seebeck_coefficient_by_axis_microvolt_per_K": {"a": {"300 K": -564, "600 K": -364, "900 K": -284}, "c": {"300 K": null, "600 K": 15, "900 K": -136}}, "undoped_conductivity_over_relaxation_time_1e18_per_ohm_m_s": {"300 K": 3.4e-05, "600 K": 0.019, "900 K": 0.24}, "undoped_conductivity_over_relaxation_time_by_axis_1e18_per_ohm_m_s": {"a": {"300 K": 4.6e-05, "600 K": 0.025, "900 K": 0.28}, "c": {"300 K": null, "600 K": 0.0083, "900 K": 0.15}}, "undoped_carriers_of_each_sign_per_cm3": {"300 K": 110000000000000.0, "600 K": 7.2e+16, "900 K": 1e+18}, "fermi_level_below_the_valence_band_top_eV": {"300 K": [-0.03, 0.04, 0.18, null], "600 K": [-0.14, -0.01, 0.16, null], "900 K": [-0.23, -0.09, 0.13, null]}, "conductivity_mass_in_electron_masses": {"300 K": [0.33, 0.38, 0.42, null], "600 K": [0.39, 0.4, 0.44, null], "900 K": [0.42, 0.43, 0.45, null]}, "seebeck_mass_in_electron_masses": {"300 K": [0.34, 0.41, 0.48, null], "600 K": [0.45, 0.46, 0.52, null], "900 K": [0.51, 0.52, 0.57, null]}, "highest_power_factor_over_relaxation_time_1e10_W_per_m_K2_s": {"300 K": 3.5, "600 K": 12, "900 K": 25}, "doping_at_that_power_factor_per_cm3": {"300 K": 5e+20, "600 K": 5e+20, "900 K": 5e+20}, "seebeck_coefficient_at_that_power_factor_microvolt_per_K": {"300 K": 36, "600 K": 67, "900 K": 95}, "with_a_coefficient_of_at_least_100_microvolt_per_K": {"highest_power_factor_over_relaxation_time_1e10_W_per_m_K2_s": {"300 K": 3.4, "600 K": 11, "900 K": 25}, "doping_at_that_power_factor_per_cm3": {"300 K": 3e+19, "600 K": 2e+20, "900 K": 4e+20}, "seebeck_coefficient_at_that_power_factor_microvolt_per_K": {"300 K": 118, "600 K": 100, "900 K": 101}}, "gap_of_these_bands_eV": 0.53}, "ground_state": {"method": "r²SCAN", "program": "dft", "energy_above_hull_meV_per_atom": 8, "magnetic_order": "none"}, "notes_on_the_results": {"notes": ["HSE06's levels were calculated at every k-point. A rough fit to them, from r²SCAN's bands, served only to choose the first of those k-points.", "The bands have a gap of 0.53 eV, against a gap of 0.17 eV in r²SCAN with spin–orbit coupling. HSE06 was made self-consistent on a thin k-mesh, which can widen a narrow gap by about 0.05 eV.", "The sums count the calculated bands' states within 1.2 eV of the band edges, with BoltzTraP2's limit on the Fermi function's argument (fd._FD_XMAX) set to 60. For the second set, our script finds the mean squared velocity at each energy in bins of 0.005 meV, on up to eight randomly shifted k-meshes.", "BoltzTraP2 interpolated the bands from 227 k-points that symmetry leaves distinct, and misses further points near the edges by about 1 meV. The crystal's lattice planes lie up to 13.1 Å apart, so each k-point near a band edge was put on a line of 12 across the zone, at right angles to those planes. As a check, the sums were repeated with lines of half as many, and with a Fourier series that is smoother from one line to the next, each time with other random shifts. That changes the given tables of Seebeck coefficients and conductivities by 4% or less, with a coefficient's size taken as at least 86 μV/K and at most 500. Any that it changes by over 5%, or doesn't give, is null, as is an axis's coefficient wherever its conductivity is. So is any mass or power factor that rests on one, or itself changes by over 10%, or whose best doping isn't settled.", "The undoped crystal's own electrons and holes change the coefficient by 10 μV/K or more up to 10¹⁸ per cm³ at 600 K and up to 10¹⁹ at 900 K, and the second set's often at heavier doping and lower temperature too. Those values, of which some even have their sign reversed, hang on the gap, and on giving electrons and holes the same relaxation time.", "The undoped values hang on the gap, and the coefficient above all on the assumption that electrons and holes have the same relaxation time. At 300 and 600 K they hold only for a perfect crystal, since a real one's defects can outnumber so few carriers.", "A Seebeck coefficient is also null where the Fermi level would lie over 0.5 eV beyond the gap, which wasn't calculated.", "The highest power factor is sought among the dopings of 10¹⁷ to 10²¹ per cm³ that give the coefficient the carriers' own sign, and leave the Fermi level within 0.5 eV of the gap. At 300, 600 and 900 K its coefficient is under 100 μV/K in size, so the carriers' own conduction of heat would leave a poor thermoelectric.", "The remaining notes are on the crystal's structure and ground state.", "Another structure of this formula, a measured one (COD 9011999) in space group Fd-3m, lies 7 meV per atom below the crystal.", "In r²SCAN, a gap as narrow as this crystal's is often half the real one, or less."]}, "run_times": {"this_property": ["r²SCAN+SOC single point with band energies, 4 runs (8 atoms, 147 k-points): from 9 s (bands at 24 k-points) to 22 s (bands at 82 k-points) on 16 vCPUs (AMD EPYC), summing to 51 s.", "r²SCAN+SOC single point with band energies (8 atoms, 147 k-points, bands at 8 k-points): 42 s on 4 vCPUs (Intel Xeon).", "Gaussian-process model of a hybrid's correction to the bands, 4 runs: 1 to 2 s each on 4 vCPUs (AMD EPYC), summing to 5 s.", "HSE06+SOC single point with band energies, 8 runs (8 atoms, 32 k-points, light settings): from 83 s (bands at 12 k-points) to 15 min (bands at 74 k-points) on 16 vCPUs, summing to 37 min.", "BoltzTraP2, band interpolation and Boltzmann transport, 3 runs (8 atoms, 10 bands): from 28 s (227 irreducible k-points) to 37 s (182 irreducible k-points) on 4 vCPUs (Intel Xeon), summing to 94 s.", "Together these used 10 vCPU-hours."]}}